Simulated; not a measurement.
{"material": "amorphous Si₆₅B₃₅ oxynitride with 38% N", "family": "silicate glasses and oxynitrides", "design": {"base": "Si", "second": "B", "second_percent": 35, "third": null, "third_percent": 0, "fourth": null, "fourth_percent": 0, "nitrogen": 38}, "nominal_atomic_percent": {"B": 13.81, "N": 23.0, "O": 37.53, "Si": 25.66}, "method": "One cell of this glass, which learned potentials quenched from the melt and DFT then relaxed. One cell's values scatter about the glass's. Springs kept the hot anions from pairing. So fast a quench leaves more disorder than a real glass has, and the composition may really crystallise or unmix. VASP then calculated the cells in r²SCAN+rVV10 at one k-point, without spin. A cell counts as relaxed if no force is over 0.15 eV/Å. A learned potential proposes how the ions follow a strain or a field, and directions in which it slides are pinned. That can leave one cell's modulus a fifth too high. The moduli are Voigt's averages, an upper bound. Neighbours are counted within 1.32 times the cation's usual distance to its three nearest anions, and their means are over the cations. The mean bond length averages each kind of bond's median. The formation energy is from the elements' crystals and molecules, whose runs had their own cutoff and k-meshes, with no correction. The electrons' responses are plain r²SCAN's. The spectrum is of independent electrons on a finer mesh, with the empty bands raised by HSE06's shift. Tauc's line is fitted where α is 30,000 to 200,000 per cm, and no gap is given where it ends well below the cells' lowest transitions. The index is at 633 nm, from ε∞ in a finite field, with that spectrum's dispersion.", "check_against_measurements": {"summary": "Against measurements on dense films and bulk glasses of oxides and oxynitrides, this method's mean error, and its root-mean-square error in a change, were: density 1% low and 5% (45 cases); Young's modulus 18% low and 21% (29 cases); index 1% high and 3% (34 cases); dielectric constant κ 3% low and 37% (76 cases); Tauc gap 13% low and 23% (31 cases, and 1 with no value). Over amorphous materials of all sorts, they were 1% high and 2% for 50 bond lengths, and 1% high and 13% for 53 coordination numbers. No formation energy or thermal conductivity was compared.", "properties": {"density": {"bar": "met", "least_change_taken_as_resolved": "12%"}, "Young's modulus": {"bar": "missed, with an error in a change of 21% (23% among films), against a bar of 11% and 64% for predicting no change", "least_change_taken_as_resolved": "26%"}, "refractive index": {"bar": "missed, with an error in a change of 4.1% among films, against a bar of 3.5% and 19% for predicting no change", "least_change_taken_as_resolved": "7%"}, "dielectric constant κ": {"bar": "missed, with an error in a change of 37% (45% among films), against a bar of 15% and 90% for predicting no change", "least_change_taken_as_resolved": "57%"}, "Tauc gap": {"bar": "missed, with an error in a change of 23%, against a bar of 9% and 39% for predicting no change", "least_change_taken_as_resolved": "26%"}, "mean bond length": {"bar": "missed, with an error in a change of 2.7% among films, against a bar of 2% and 22% for predicting no change", "least_change_taken_as_resolved": "4%"}, "mean coordination number": {"bar": "missed, with an error in a change of 13% (15% among films), against a bar of 10% and 69% for predicting no change", "least_change_taken_as_resolved": "17%"}}}, "caution": "Some of these results are doubtful; see the notes after them.", "atoms_in_the_cell": {"B": 14, "N": 24, "O": 37, "Si": 26}, "density_g_per_cm3": 2.278, "youngs_modulus_gpa": 102.098, "mean_coordination": 3.6, "mean_bond_length_angstrom": 1.595, "formation_energy_ev_per_atom": -2.039, "bulk_modulus_gpa": 72.904, "shear_modulus_gpa": 40.304, "failures": [], "structure_from_the_learned_potential": {"cubic_cell_side_angstrom": 10.941, "positions_angstrom": {"B": [[8.28, 4.644, 1.817], [9.464, 9.574, 9.54], [5.658, 8.772, 4.323], [2.82, 2.988, 4.869], [3.971, 6.892, 4.274], [6.83, 0.79, 2.049], [7.463, 9.205, 4.713], [5.948, 4.598, 2.544], [10.184, 6.276, 9.678], [8.683, 2.381, 1.931], [3.532, 3.84, 2.707], [3.121, 0.5, 10.595], [1.222, 4.631, 1.921], [2.317, 0.853, 5.626]], "N": [[2.183, 3.619, 9.039], [6.297, 10.687, 1.198], [6.921, 4.532, 1.234], [4.754, 10.497, 7.266], [8.643, 9.31, 5.528], [3.906, 3.203, 3.937], [1.909, 10.072, 8.046], [3.384, 5.72, 7.887], [6.939, 8.151, 3.87], [6.235, 9.993, 4.908], [2.295, 10.328, 5.322], [4.595, 4.163, 1.779], [4.303, 8.326, 4.3], [5.121, 4.328, 9.708], [8.563, 5.867, 2.591], [7.309, 0.371, 7.028], [0.645, 5.939, 2.383], [8.439, 9.395, 10.551], [0.528, 5.907, 10.2], [9.193, 3.55, 1.788], [5.73, 1.345, 2.766], [7.359, 5.183, 8.032], [2.61, 3.855, 6.019], [2.642, 1.4, 6.949]], "O": [[4.29, 6.079, 5.324], [1.963, 10.725, 10.692], [3.642, 0.812, 9.376], [7.242, 7.654, 1.211], [8.975, 6.808, 6.254], [9.858, 7.96, 1.627], [5.129, 4.126, 6.922], [10.786, 9.378, 9.881], [5.513, 1.67, 5.414], [0.13, 8.682, 6.295], [8.977, 2.068, 8.066], [10.01, 5.971, 8.351], [9.133, 6.847, 10.327], [3.046, 5.614, 10.609], [4.632, 7.966, 8.273], [2.116, 1.795, 4.665], [10.478, 3.405, 9.675], [9.254, 9.871, 8.215], [3.8, 0.941, 0.745], [6.446, 2.556, 8.33], [2.139, 7.621, 0.986], [6.425, 3.739, 3.619], [8.169, 1.185, 2.053], [2.196, 4.112, 2.696], [3.696, 10.433, 2.854], [10.205, 7.443, 4.106], [0.165, 0.91, 9.171], [7.495, 0.754, 9.826], [2.267, 7.758, 9.31], [5.77, 9.72, 9.741], [1.037, 3.901, 0.778], [6.969, 8.748, 7.587], [1.779, 8.556, 3.351], [0.362, 2.772, 7.265], [5.862, 5.985, 2.941], [2.525, 7.914, 6.633], [3.141, 6.422, 3.296]], "Si": [[6.121, 4.126, 8.213], [0.86, 4.192, 10.143], [10.467, 2.248, 8.548], [5.868, 0.242, 6.093], [5.525, 4.269, 0.407], [3.172, 7.377, 8.012], [6.986, 10.351, 10.608], [5.454, 2.5, 3.996], [7.146, 6.919, 2.695], [3.006, 9.463, 3.957], [1.625, 9.27, 6.552], [10.063, 6.683, 2.669], [3.478, 4.754, 9.293], [8.103, 9.823, 7.079], [3.857, 4.982, 6.412], [7.546, 1.424, 8.347], [9.8, 8.042, 5.52], [1.974, 2.956, 7.374], [1.922, 6.808, 10.559], [3.299, 0.198, 7.913], [1.915, 7.147, 2.529], [8.676, 7.957, 0.51], [5.547, 9.254, 8.209], [8.626, 5.959, 7.548], [4.723, 0.278, 1.883], [0.971, 10.462, 9.419]]}}, "structure_relaxed_by_dft": {"cubic_cell_side_angstrom": 10.968, "positions_angstrom": {"B": [[8.303, 4.665, 1.829], [9.474, 9.595, 9.563], [5.677, 8.791, 4.346], [2.825, 2.989, 4.865], [4.001, 6.895, 4.269], [6.854, 0.804, 2.046], [7.476, 9.236, 4.733], [5.965, 4.616, 2.566], [10.209, 6.289, 9.71], [8.718, 2.395, 1.933], [3.549, 3.866, 2.709], [3.118, 0.476, 10.639], [1.225, 4.655, 1.931], [2.344, 0.852, 5.635]], "N": [[2.2, 3.627, 9.047], [6.321, 10.707, 1.21], [6.941, 4.549, 1.255], [4.776, 10.54, 7.31], [8.658, 9.347, 5.543], [3.912, 3.213, 3.935], [1.92, 10.1, 8.069], [3.378, 5.731, 7.891], [6.964, 8.182, 3.88], [6.24, 10.015, 4.936], [2.332, 10.349, 5.348], [4.62, 4.195, 1.79], [4.33, 8.33, 4.327], [5.137, 4.364, 9.717], [8.589, 5.888, 2.611], [7.329, 0.397, 7.025], [0.646, 5.968, 2.404], [8.455, 9.418, 10.579], [0.531, 5.926, 10.219], [9.211, 3.575, 1.803], [5.746, 1.355, 2.766], [7.363, 5.204, 8.022], [2.607, 3.853, 6.02], [2.665, 1.405, 6.957]], "O": [[4.294, 6.066, 5.317], [1.966, 10.711, 10.729], [3.624, 0.814, 9.416], [7.259, 7.668, 1.214], [9.026, 6.857, 6.289], [9.874, 7.988, 1.636], [5.116, 4.126, 6.946], [10.805, 9.384, 9.887], [5.496, 1.662, 5.42], [0.126, 8.745, 6.301], [9.001, 2.049, 8.143], [10.01, 5.965, 8.389], [9.159, 6.867, 10.364], [3.048, 5.626, 10.613], [4.627, 7.988, 8.249], [2.133, 1.785, 4.664], [10.528, 3.414, 9.695], [9.259, 9.906, 8.239], [3.809, 0.898, 0.763], [6.466, 2.579, 8.346], [2.151, 7.632, 0.989], [6.435, 3.746, 3.645], [8.192, 1.203, 2.049], [2.211, 4.142, 2.696], [3.744, 10.443, 2.89], [10.225, 7.49, 4.115], [0.181, 0.903, 9.212], [7.451, 0.726, 9.828], [2.286, 7.775, 9.332], [5.764, 9.685, 9.791], [1.041, 3.933, 0.778], [6.978, 8.804, 7.609], [1.807, 8.572, 3.377], [0.364, 2.742, 7.286], [5.892, 6.009, 2.971], [2.499, 7.924, 6.645], [3.185, 6.447, 3.264]], "Si": [[6.13, 4.146, 8.224], [0.88, 4.208, 10.162], [10.5, 2.24, 8.586], [5.875, 0.244, 6.114], [5.546, 4.323, 0.406], [3.167, 7.386, 8.016], [6.985, 10.349, 10.634], [5.456, 2.503, 4.003], [7.174, 6.947, 2.71], [3.039, 9.474, 3.987], [1.63, 9.303, 6.574], [10.084, 6.715, 2.683], [3.491, 4.766, 9.3], [8.118, 9.87, 7.091], [3.85, 4.987, 6.417], [7.549, 1.428, 8.365], [9.823, 8.091, 5.532], [1.976, 2.953, 7.384], [1.927, 6.826, 10.581], [3.308, 0.209, 7.941], [1.93, 7.166, 2.538], [8.695, 7.979, 0.509], [5.549, 9.275, 8.237], [8.646, 5.969, 7.553], [4.754, 0.265, 1.9], [0.972, 10.47, 9.45]]}}, "notes_on_the_results": {"known_limit": "Over the 6 cells of amorphous Si₆₅B₃₅ oxynitride with 38% N, 6 of the 83 B atoms have only two neighbours. The learned potential's fast quench often leaves such atoms, so boron's coordination here, and the properties that depend on it, needn't be a real glass's."}, "run_times": ["melt and quench on the learned potential PET-MAD-S 1.6 (with VASP's single points, to correct its pressure), 6 runs (96 to 104 atoms): 5,466 to 6,315 s each on 4 vCPUs (AMD EPYC).", "r²SCAN+rVV10 relaxation in VASP, 6 runs (96 to 104 atoms): 154 to 543 s each on 16 vCPUs (AMD EPYC, Intel Xeon).", "r²SCAN response to a field in VASP, 4 runs (96 to 104 atoms): 550 to 1,084 s each on 16 vCPUs (AMD EPYC, Intel Xeon).", "r²SCAN+rVV10 force constants in VASP, 4 runs (96 to 104 atoms): 330 to 484 s each on 16 vCPUs (AMD EPYC).", "r²SCAN+rVV10 elastic constants in VASP, 6 runs (96 to 104 atoms): 383 to 1,406 s each on 16 vCPUs (AMD EPYC, Intel Xeon).", "HSE06 levels in VASP, 4 runs (96 to 104 atoms): 71 to 115 s each on 16 vCPUs (AMD EPYC).", "r²SCAN optical spectrum in VASP, 4 runs (96 to 104 atoms): 497 to 947 s each on 16 vCPUs (AMD EPYC).", "r²SCAN response to a field in VASP (again, by damped steps, as the Born charges had missed their sum rule) (96 atoms): 726 s on 16 vCPUs (AMD EPYC)."]}